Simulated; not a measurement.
{"material": "LuTe", "space_group": "Fm-3m (225)", "method": "Plane-wave PAW DFT in our DFT code, on a perfect, fully ordered crystal, which may really be disordered, or stable only at another pressure or temperature. The main method, r²SCAN, relaxed it at 0 K within its space group, and searched its primitive cell for a lower electronic or magnetic state. Its Fermi surface is in r²SCAN, PBEsol, LAK (the meta-GGA of Lebeda, Aschebrock and Kümmel), HSE06 and r²SCAN with spin–orbit coupling, all from that structure and any moments, with no further search. Spin–orbit coupling is left out unless it's named. The interpolated bands were cut into sheets at a row of energies, for a thermal mean at 295 K, and Chambers's formula was summed over the electrons' semiclassical orbits on them, without magnetic breakdown. Except in any section on phonons, the scattering isn't calculated. Every state is assumed to have either the same mean free path λ or the same relaxation time, whose size then cancels from the weak-field Hall coefficient.", "definitions": "The Hall tensor R is that of E = (R B) × J, and is negative for electrons. Its mean is a third of its trace. The Hall density is 1/|eR|, from that mean, and counts the carriers only for a single round pocket. ρλ is the resistivity times an equal path, and its mean is that of the mean conductivity. The Hall mobility is the size of the mean R over the mean resistivity, so in an anisotropic metal it mixes directions. It's left out where the anisotropy is extreme, or puts it above the mobility for every choice of axes. The ballistic conductance is per area of the named plane. x lies along a, y in the plane of a and b, and z at right angles to both.", "tests": "Our tests, as shares of a Hall tensor's largest component (or of 0.5e-10 m³/C, if that is more), for assumed scattering: in the main method, finer meshes and sheets moved about 4,000 metals' tensors at 0 K by a median 0.3%, about one in 100 by over 10%, and the worst by 56%. Our own sum over the triangles stands in for the orbits where the usual sheets failed, where ρλ differs over tenfold between directions, or where the tensors at 0 and 295 K lie very far apart. In PBEsol, VASP with BoltzTraP2 repeated 131 cells of up to 8 atoms within a median 2.5% for equal paths and 5% for equal times, though a tenth were over about 20% off, and the worst 73%. The finer settings moved the mean transverse magnetoresistance at 100 T nm by a median 0.3% of itself and up to 20%, where it's over 0.001%. HSE06's k-mesh is twice as coarse as the others', and neither it nor the phonons' meshes were tested.", "lab_check": "Our Hall coefficients missed their lab check, which was fixed beforehand for equal paths. In 15 nonmagnetic compounds at room temperature, two of them silicides and none an aluminide, the main method's differed from the measured ones by a median 59%, with one sign wrong, and 5 of 14 elements' signs were wrong too. For equal times the compounds' differed by 57%, with no sign wrong. With the phonons' own scattering they differed by 39%, with no sign wrong, in the 14 that gave a value. Most of the measurements are of films or were read off figures, and three doubtful ones were left out. Other studies of three of our worst misses, which we looked for only afterwards, differ from those used by up to tenfold and lie nearer to ours, so these figures may overstate our errors up to twofold.", "series": ["The Lu–Te system: Hall coefficients", "Crystals in Fm-3m with 1 Te and 1 X in the primitive cell: Hall coefficients", "Crystals in Fm-3m with 1 Lu and 1 X in the primitive cell: Hall coefficients"], "doubts": ["Dispersion may matter to its structure, and was left out, so any weakly bound layers or chains may lie too far apart.", "Some of these results are doubtful; see the notes after them."], "with_the_phonons'_scattering": {"method": "The linearised Boltzmann equation was solved at 295 K, at each functional's own 0 K lattice and without spin–orbit coupling, with harmonic phonons and their couplings from density-functional perturbation theory. It leaves out thermal expansion, anharmonicity, defects and all other scattering. The mean free path is ρλ over the resistivity, averaged over three axes.", "no_result": {"r²SCAN": "Its harmonic phonons have imaginary modes, of up to 3.6i meV, beside which the scattering has no converged value.", "PBEsol": "Its harmonic phonons have imaginary modes, of up to 4.7i meV, beside which the scattering has no converged value.", "RPBE": "Its harmonic phonons have imaginary modes, of up to 4.8i meV, beside which the scattering has no converged value."}}, "Hall_coefficient_at_295_K_for_assumed_scattering_1e-10_m3_C": {"r²SCAN": {"equal_mean_free_paths": -2.69, "equal_relaxation_times": -2.45}, "PBEsol": {"equal_mean_free_paths": -2.58, "equal_relaxation_times": -2.27}, "LAK": {"equal_mean_free_paths": -2.7, "equal_relaxation_times": -2.44}, "HSE06": {"equal_mean_free_paths": -2.61, "equal_relaxation_times": -2.35}, "r²SCAN with spin–orbit coupling": {"equal_mean_free_paths": -2.53, "equal_relaxation_times": -2.44}}, "its_mean_for_equal_paths": {"sign": "All 5 methods with a value have it negative, though they share that assumption.", "range_across_methods_1e-10_m3_C": 0.17, "as_percent_of_their_mean_size": 6.5}, "from_that_mean": {"r²SCAN": {"sign": "as of electrons", "Hall_density_1e22_per_cm3": 2.32, "Hall_density_per_atom": 0.633, "Hall_mobility_for_each_nm_of_path_cm2_V_s": 2.34}, "PBEsol": {"sign": "as of electrons", "Hall_density_1e22_per_cm3": 2.42, "Hall_density_per_atom": 0.66, "Hall_mobility_for_each_nm_of_path_cm2_V_s": 2.25}, "LAK": {"sign": "as of electrons", "Hall_density_1e22_per_cm3": 2.31, "Hall_density_per_atom": 0.631, "Hall_mobility_for_each_nm_of_path_cm2_V_s": 2.35}, "HSE06": {"sign": "as of electrons", "Hall_density_1e22_per_cm3": 2.39, "Hall_density_per_atom": 0.652, "Hall_mobility_for_each_nm_of_path_cm2_V_s": 2.28}, "r²SCAN with spin–orbit coupling": {"sign": "as of electrons", "Hall_density_1e22_per_cm3": 2.46, "Hall_density_per_atom": 0.672, "Hall_mobility_for_each_nm_of_path_cm2_V_s": 2.15}}, "by_band_in_r²SCAN_for_equal_paths": {"about": "The bands near the Fermi level, upwards in energy, but for those with next to no part. Two that a screw axis sticks together on a face of the zone count as one.", "bands": [{"percent_of_the_conductivity": 92.2, "part_of_the_mean_Hall_coefficient_1e-10_m3_C": -1.84}, {"percent_of_the_conductivity": 5.0, "part_of_the_mean_Hall_coefficient_1e-10_m3_C": -0.516}, {"percent_of_the_conductivity": 2.8, "part_of_the_mean_Hall_coefficient_1e-10_m3_C": -0.332}]}, "magnetoresistance": {"about": "The rise of the resistivity in a field, in % and to no finer than 0.001, for equal paths. It depends only on the field times the path. A mean is over fields and currents along x, y and z. These values have no lab check.", "transverse_mean": {"r²SCAN": {"100 T nm": 0.81, "1000 T nm": 14.0}, "PBEsol": {"100 T nm": 0.86, "1000 T nm": 15.0}, "LAK": {"100 T nm": 0.8, "1000 T nm": 14.0}, "HSE06": {"100 T nm": 0.82, "1000 T nm": 13.0}, "r²SCAN with spin–orbit coupling": {"100 T nm": 0.54, "1000 T nm": 13.0}}, "longitudinal_mean": {"r²SCAN": {"100 T nm": 0.46, "1000 T nm": 3.2}, "PBEsol": {"100 T nm": 0.44, "1000 T nm": 2.6}, "LAK": {"100 T nm": 0.47, "1000 T nm": 3.4}, "HSE06": {"100 T nm": 0.42, "1000 T nm": 2.8}, "r²SCAN with spin–orbit coupling": {"100 T nm": 0.093, "1000 T nm": 1.2}}}, "Fermi_surface": {"r²SCAN": {"rho_lambda_1e-16_ohm_m2": 11.5, "mean_speed_1e5_m_s": 8.8, "ballistic_conductance_1e15_S_m2": {"(001)": 0.593, "(110)": 0.663, "(111)": 0.696}}, "PBEsol": {"rho_lambda_1e-16_ohm_m2": 11.4, "mean_speed_1e5_m_s": 8.28, "ballistic_conductance_1e15_S_m2": {"(001)": 0.595, "(110)": 0.667, "(111)": 0.7}}, "LAK": {"rho_lambda_1e-16_ohm_m2": 11.5, "mean_speed_1e5_m_s": 8.91, "ballistic_conductance_1e15_S_m2": {"(001)": 0.596, "(110)": 0.663, "(111)": 0.697}}, "HSE06": {"rho_lambda_1e-16_ohm_m2": 11.4, "mean_speed_1e5_m_s": 9.77, "ballistic_conductance_1e15_S_m2": {"(001)": 0.593, "(110)": 0.666, "(111)": 0.697}}, "r²SCAN with spin–orbit coupling": {"rho_lambda_1e-16_ohm_m2": 11.8, "mean_speed_1e5_m_s": 8.73, "ballistic_conductance_1e15_S_m2": {"(001)": 0.571, "(110)": 0.643, "(111)": 0.679}}}, "at_0_K": {"Hall_coefficient_1e-10_m3_C": {"r²SCAN": {"equal_mean_free_paths": -2.7, "equal_relaxation_times": -2.45}}, "largest_change_of_a_component_with_finer_meshes_and_sheets_in_r²SCAN": {"equal_mean_free_paths": {"1e-10_m3_C": 0.003, "percent_of_the_largest_component": 0.1}, "equal_relaxation_times": {"1e-10_m3_C": 0.003, "percent_of_the_largest_component": 0.1}}}, "copper_calculated_likewise": {"Hall_coefficient_at_295_K_1e-10_m3_C": {"with_the_phonons'_scattering": {"r²SCAN": -0.399, "PBEsol": -0.389, "RPBE": -0.477}, "equal_mean_free_paths": {"r²SCAN": -0.357, "PBEsol": -0.358, "LAK": -0.35, "HSE06": -0.375}, "equal_relaxation_times": {"r²SCAN": -0.452, "PBEsol": -0.453, "LAK": -0.444, "HSE06": -0.472}}, "transverse_magnetoresistance_at_100_T_nm_percent": {"r²SCAN": 0.027, "PBEsol": 0.027, "LAK": 0.027, "HSE06": 0.028}}, "structure_in_r²SCAN": {"conventional_cell": {"lengths_A": [6.0198, 6.0198, 6.0198], "angles_deg": [90.0, 90.0, 90.0]}, "primitive_vectors_A": [[0.0, 3.0099, 3.0099], [3.0099, 0.0, 3.0099], [3.0099, 3.0099, 0.0]], "fractional_sites": [["Lu", 0.0, 0.0, 0.0], ["Te", 0.5, 0.5, 0.5]]}, "notes_on_the_results": {"doubts": ["Its lattice has imaginary harmonic phonons at 295 K in r²SCAN, PBEsol and RPBE, of up to 4.8i meV. Whether the real crystal keeps this structure wasn't calculated. In r²SCAN, PBEsol and RPBE the program warned that its phonons hadn't converged with their meshes."]}, "run_times": ["r²SCAN relaxation of the crystal, with a search for lower electronic states, in our DFT code (2 atoms): 27 s on 32 vCPUs (Intel Xeon).", "r²SCAN Fermi sheets at 295 K, with their orbits in a magnetic field, in our DFT code (2 atoms): 647 s on 16 vCPUs (AMD EPYC 9755).", "r²SCAN Fermi sheets at 0 K, with their orbits in a magnetic field, in our DFT code, 2 runs (2 atoms): 16 to 71 s each on 16 vCPUs (Intel Xeon).", "PBEsol Fermi sheets at 295 K, with their orbits in a magnetic field, in our DFT code (2 atoms): 178 s on 16 vCPUs (Intel Xeon).", "LAK Fermi sheets at 295 K, with their orbits in a magnetic field, in our DFT code (2 atoms): 360 s on 16 vCPUs (AMD EPYC 9755).", "HSE06 Fermi sheets at 295 K, with their orbits in a magnetic field, in our DFT code (2 atoms): 269 s on 16 vCPUs (Intel Xeon).", "r²SCAN with spin–orbit coupling Fermi sheets at 295 K, with their orbits in a magnetic field, in our DFT code (2 atoms): 48 s on 16 vCPUs (AMD EPYC).", "r²SCAN phonons and their Hall coefficient, in our DFT code (2 atoms): 222 s on 32 vCPUs (AMD EPYC).", "PBEsol relaxation of the crystal, with a search for lower electronic states, in our DFT code (2 atoms): 12 s on 32 vCPUs (AMD EPYC).", "PBEsol phonons and their Hall coefficient, in our DFT code (2 atoms): 177 s on 32 vCPUs (Intel Xeon).", "RPBE relaxation of the crystal, with a search for lower electronic states, in our DFT code (2 atoms): 39 s on 32 vCPUs (Intel Xeon).", "RPBE phonons and their Hall coefficient, in our DFT code (2 atoms): 242 s on 32 vCPUs (Intel Xeon)."]}